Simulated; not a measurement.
{"formula": "SrLa2F8", "space_group": "Cm", "property": "infrared spectrum", "method": {"name": "r²SCAN, from the harmonic vibrations at Γ and the Born charges", "program": "dft", "known_error": "In our tests of r²SCAN on 200 measured infrared and Raman lines of 41 crystals, half of the frequencies were within 1.6% and nine in ten within 7%, soft ones worst, but no intensity was compared with a measurement."}, "notes": ["By symmetry, the optical modes are 16A′ + 14A″, seen in both Raman and infrared spectra.", "Only a few kinds of bond are examined in naming a mode's motion, so it may also stretch others.", "The lines are at their harmonic, transverse frequencies. Stability away from Γ wasn't calculated. Intensities are areas, averaged over directions and for a mole of the formula as it's written. A relative one has the largest as 100. Brackets give the direction of the field that is absorbed. Only the main shares of the kinetic energy are given.", "The remaining notes are on the crystal's structure and ground state.", "The gap of a halide in r²SCAN is typically 25 to 35% too narrow, by our tests."], "caution": "Some of these results are doubtful; see the notes after them.", "values": {"infrared_active_lines": 30, "strongest_line_cm-1": 249, "its_intensity_km_per_mol": 688, "total_intensity_km_per_mol": 3187, "highest_polar_longitudinal_frequency_cm-1": 457, "lines": [{"frequency_cm-1": 55, "symmetry": "A″ (∥ b)", "relative_intensity": 0, "raman_active": true, "kinetic_energy": "La 85%"}, {"frequency_cm-1": 92, "symmetry": "A′ (⊥ b)", "relative_intensity": 4, "raman_active": true, "kinetic_energy": "Sr 78%, La 16%"}, {"frequency_cm-1": 93, "symmetry": "A″ (∥ b)", "relative_intensity": 0, "raman_active": true, "kinetic_energy": "F 81%, La 17%"}, {"frequency_cm-1": 113, "symmetry": "A′ (⊥ b)", "relative_intensity": 13, "raman_active": true, "kinetic_energy": "F 67%, La 19%"}, {"frequency_cm-1": 119, "symmetry": "A′ (⊥ b)", "relative_intensity": 18, "raman_active": true, "kinetic_energy": "F 72%, Sr 20%"}, {"frequency_cm-1": 148, "symmetry": "A″ (∥ b)", "relative_intensity": 8, "raman_active": true, "kinetic_energy": "F 37%, Sr 35%, La 28%"}, {"frequency_cm-1": 149, "symmetry": "A′ (⊥ b)", "relative_intensity": 17, "raman_active": true, "kinetic_energy": "F 39%, Sr 37%, La 25%", "motion": "stretches Sr–F"}, {"frequency_cm-1": 164, "symmetry": "A′ (⊥ b)", "relative_intensity": 32, "raman_active": true, "kinetic_energy": "F 64%, La 34%"}, {"frequency_cm-1": 177, "symmetry": "A″ (∥ b)", "relative_intensity": 10, "raman_active": true, "kinetic_energy": "Sr 43%, F 33%, La 24%", "motion": "stretches Sr–F"}, {"frequency_cm-1": 180, "symmetry": "A′ (⊥ b)", "relative_intensity": 5, "raman_active": true, "kinetic_energy": "F 67%, La 21%"}, {"frequency_cm-1": 188, "symmetry": "A″ (∥ b)", "relative_intensity": 9, "raman_active": true, "kinetic_energy": "F 97%"}, {"frequency_cm-1": 203, "symmetry": "A′ (⊥ b)", "relative_intensity": 18, "raman_active": true, "kinetic_energy": "F 87%"}, {"frequency_cm-1": 220, "symmetry": "A″ (∥ b)", "relative_intensity": 8, "raman_active": true, "kinetic_energy": "F 73%, La 27%"}, {"frequency_cm-1": 222, "symmetry": "A′ (⊥ b)", "relative_intensity": 32, "raman_active": true, "kinetic_energy": "F 80%, La 19%"}, {"frequency_cm-1": 234, "symmetry": "A″ (∥ b)", "relative_intensity": 5, "raman_active": true, "kinetic_energy": "F 98%", "motion": "stretches Sr–F"}, {"frequency_cm-1": 239, "symmetry": "A′ (⊥ b)", "relative_intensity": 16, "raman_active": true, "kinetic_energy": "F 91%"}, {"frequency_cm-1": 240, "symmetry": "A″ (∥ b)", "relative_intensity": 17, "raman_active": true, "kinetic_energy": "F 82%, La 17%", "motion": "stretches La–F"}, {"frequency_cm-1": 249, "symmetry": "A″ (∥ b)", "relative_intensity": 100, "raman_active": true, "kinetic_energy": "F 74%, La 26%", "motion": "stretches La–F"}, {"frequency_cm-1": 261, "symmetry": "A″ (∥ b)", "relative_intensity": 0, "raman_active": true, "kinetic_energy": "F 89%", "motion": "stretches La–F"}, {"frequency_cm-1": 263, "symmetry": "A′ (⊥ b)", "relative_intensity": 10, "raman_active": true, "kinetic_energy": "F 98%", "motion": "stretches Sr–F"}, {"frequency_cm-1": 268, "symmetry": "A′ (⊥ b)", "relative_intensity": 57, "raman_active": true, "kinetic_energy": "F 86%", "motion": "stretches La–F"}, {"frequency_cm-1": 284, "symmetry": "A″ (∥ b)", "relative_intensity": 0, "raman_active": true, "kinetic_energy": "F 98%", "motion": "stretches La–F"}, {"frequency_cm-1": 287, "symmetry": "A′ (⊥ b)", "relative_intensity": 23, "raman_active": true, "kinetic_energy": "F 92%", "motion": "stretches La–F"}, {"frequency_cm-1": 296, "symmetry": "A″ (∥ b)", "relative_intensity": 2, "raman_active": true, "kinetic_energy": "F 98%", "motion": "stretches La–F"}, {"frequency_cm-1": 304, "symmetry": "A′ (⊥ b)", "relative_intensity": 10, "raman_active": true, "kinetic_energy": "F 96%", "motion": "stretches La–F"}, {"frequency_cm-1": 329, "symmetry": "A′ (⊥ b)", "relative_intensity": 8, "raman_active": true, "kinetic_energy": "F 99%", "motion": "stretches La–F"}, {"frequency_cm-1": 339, "symmetry": "A′ (⊥ b)", "relative_intensity": 37, "raman_active": true, "kinetic_energy": "F 97%", "motion": "stretches La–F"}, {"frequency_cm-1": 341, "symmetry": "A″ (∥ b)", "relative_intensity": 1, "raman_active": true, "kinetic_energy": "F 96%", "motion": "stretches La–F"}, {"frequency_cm-1": 386, "symmetry": "A′ (⊥ b)", "relative_intensity": 1, "raman_active": true, "kinetic_energy": "F 100%", "motion": "stretches La–F and Sr–F"}, {"frequency_cm-1": 419, "symmetry": "A″ (∥ b)", "relative_intensity": 0, "raman_active": true, "kinetic_energy": "F 100%", "motion": "stretches La–F"}]}, "structure": {"cell": {"a": 7.289, "b": 10.835, "c": 4.458, "beta": 105.52}, "sites": [["Sr", "2a", 0, 0, 0], ["La", "4b", 0.0111, 0.3204, 0.3853], ["F", "2a", 0.3737, 0, 0.0828], ["F", "2a", 0.6507, 0, 0.6872], ["F", "4b", -0.0016, 0.2322, 0.8763], ["F", "4b", 0.1976, 0.1337, 0.4412], ["F", "4b", 0.3141, 0.3656, 0.2851]], "relaxed_in": "r²SCAN", "starting_structure": "a calculated one from the Alexandria database"}, "ground_state": {"method": "r²SCAN", "program": "dft", "energy_above_hull_meV_per_atom": 72, "magnetic_order": "none"}, "notes_on_the_results": {"notes": ["The Born charges, as means over directions and each element's atoms, are 2.53 for Sr, 3.94 for La and −1.30 for F. A line's dipole needn't follow from the mean Born charges, since their principal values run from −2.01 to −0.75 for F.", "The stiffness against its softest strain is too small, or too uncertain, to tell whether the structure is mechanically stable."]}, "run_times": {"this_property": ["r²SCAN DFPT Γ-point phonons, permittivity and Born charges with their ground state (11 atoms, 75 k-points, further k-points of its own for the field's response): 42 s on 16 vCPUs (Intel Xeon)."]}}